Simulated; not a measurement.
{"formula": "Zr", "space_group": "P6_3/mmc", "property": "plasma frequency and Fermi velocity", "method": {"name": "r²SCAN", "program": "The DFT code and BoltzTraP2 26.3.1", "known_error": "In our tests on 28 metals, its plasma frequencies missed the measured ones by 13% in the median and were mostly too high, most of all in the magnets Fe and FeSn, at 1.7 and 2.6 times the measured."}, "notes": ["BoltzTraP2 interpolated the bands from 2002 irreducible k-points. The sums over the Fermi surface are at 300 K, without spin–orbit coupling. The plasma frequency is Drude's, unscreened. All electrons are taken to have one mean free path λ, which isn't calculated. Correlations that make electrons heavier are left out."], "caution": "Some of these results are doubtful; see the notes after them.", "values": {"plasma_frequency_eV": 4.02, "rms_fermi_velocity_1e5_m_per_s": 4.43, "resistivity_times_mean_free_path_1e-16_ohm_m2": 14.6, "lowest_plasma_frequency_eV": 3.95, "highest_plasma_frequency_eV": 4.15, "resistivity_times_mean_free_path_along_best_axis_1e-16_ohm_m2": 12.3, "resistivity_times_mean_free_path_along_worst_axis_1e-16_ohm_m2": 16.1}, "structure": {"cell": {"a": 3.246, "c": 5.153}, "sites": [["Zr", "2c", "1/3", "2/3", 0.25]], "relaxed_in": "r²SCAN", "starting_structure": "a measured one from the Crystallography Open Database"}, "ground_state": {"method": "r²SCAN", "program": "dft", "energy_above_hull_meV_per_atom": 12, "magnetic_order": "none"}, "notes_on_the_results": {"notes": ["The plasma frequency is 3.95 eV in the ab plane and 4.15 along c, with a root mean square of 4.02.", "The resistivity times λ is 16.1 × 10⁻¹⁶ Ω m² in the ab plane and 12.3 along c, with a harmonic mean of 14.6.", "These figures aren't quite converged: between the two densest k-meshes that were used, the lowest, the middle and the highest plasma frequency differ by 0.01, 0.01 and 0.28 eV, and their root mean square by 3%.", "The remaining notes are on the crystal's structure and ground state.", "r²SCAN puts another form of this element lower, and its energy above the hull is measured from that."]}, "run_times": {"this_property": ["r²SCAN single point with band energies, 7 runs (2 atoms, 1,152 k-points): from 2 s (bands at 120 k-points) to 10 s (bands at 2,002 k-points) on 4 vCPUs (AMD EPYC), summing to 32 s.", "BoltzTraP2, band interpolation and Boltzmann transport, 4 runs (2 atoms, 4 bands): from 7 s (120 irreducible k-points) to 33 s (2,002 irreducible k-points) on 4 vCPUs (Intel Xeon), summing to 58 s.", "Together these used 6.0 vCPU-minutes."]}}